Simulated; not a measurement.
{"formula": "Rb2PuSe3", "space_group": "C2/m", "property": "refractive index and optical absorption", "method": {"name": "r²SCAN+rVV10 by independent particles, moved to HSE06's gap, without excitons, local fields, phonons or spin–orbit coupling", "program": "dft", "known_error": "We have no test on magnets, and in our tests on 54 other crystals with direct gaps over 1.2 eV, it missed the refractive index measured below the gap by 3% on average."}, "notes": ["Spin–orbit coupling, which is left out, splits a partly filled f shell, and may change the gap and this spectrum markedly.", "The onsets share the error of HSE06's gap. We have no test on such magnets, and in our tests on four magnetic dioxides of actinides HSE06 missed the measured gap by 0.3 eV on average.", "The remaining notes are on the crystal's structure and ground state.", "A partly filled 5f shell has several states in r²SCAN, and a calculation can end in one that is up to 0.1 eV per atom above the lowest, with another gap and another ranking of the magnetic orders.", "r²SCAN puts the filled 5f levels of plutonium too high and the empty ones too low, so the real gap may be much wider than r²SCAN's.", "The ground state's two gaps alone don't show whether spin–orbit coupling has inverted the bands.", "With spin–orbit coupling a gap in r²SCAN+rVV10 is usually too narrow, unless the bands are inverted, so it needn't be nearer the real one than the gap without.", "r²SCAN+rVV10 can choose the wrong magnetic order, or give one to a crystal that really has none."], "caution": "Some of these results are doubtful; see the notes after them.", "structure": {"cell": {"a": 7.612, "b": 13.293, "c": 8.248, "beta": 108.5}, "sites": [["Rb", "2a", 0, 0, 0], ["Rb", "2d", 0, 0.5, 0.5], ["Rb", "4g", 0, 0.3498, 0], ["Pu", "4h", 0, 0.168, 0.5], ["Se", "4i", 0.1873, 0, 0.6964], ["Se", "8j", 0.2404, 0.191, 0.2964]], "relaxed_in": "r²SCAN+rVV10", "starting_structure": "a calculated one from the Alexandria database"}, "values": {"refractive_index_at_long_wavelengths": 2.46, "electronic_permittivity": 6.06, "refractive_index_at_589_nm": 2.26, "refractive_index_at_589_nm_by_polarisation": {"at 8° from a": 1.96, "nearly perpendicular to the ab plane": 2.36, "along b": 2.58}, "birefringence_at_long_wavelengths": 0.373, "birefringence_at_589_nm": 0.615, "abbe_number": null, "onset_of_direct_absorption_at_1_per_μm_eV": 1.38, "onset_above_band_gap_eV": 0.14, "onset_of_direct_absorption_at_10_per_μm_eV": 1.52, "direct_absorption_at_589_nm_per_μm": 16, "efficiency_of_an_ideal_solar_cell_0.5_μm_thick_by_direct_absorption_percent": 29.4}, "ground_state": {"method": "r²SCAN+rVV10", "program": "dft", "energy_above_hull_meV_per_atom": 6, "magnetic_order": "ferromagnetic", "kind_of_order_is_decided_in_this_method": false}, "notes_on_the_results": {"notes": ["Every transition is moved up by 0.77 eV, which makes the least direct gap 1.33 eV, as in HSE06. The band gap in HSE06 is 1.24 eV, and without phonons nothing is absorbed between the two.", "The transition across r²SCAN+rVV10's least direct gap, at Γ, is forbidden or nearly so: its Kane energy 2|p|²/m is under 0.01 eV. The first transition at that point whose mean Kane energy is 1 eV or more lies 2.74 eV higher.", "Some polarisation reaches 1 per μm at 1.36 eV, and at 1.61 eV all of them do, a spread of 0.25 eV. The first polarisation lies along b and the last nearly perpendicular to the ab plane, 90° apart.", "Up to 8 eV, the mean ε₂, smoothed by 0.1 eV, has peaks of 4.0 at 2.0 eV, 4.5 at 4.4 eV and 4.9 at 5.7 eV.", "Light of 589 nm lies above the direct gap, so the index there is the real part of a complex one, which we haven't tested and which can change fast with the wavelength. The mean index doesn't rise from 656 nm to 486, where it is 2.59 and 2.05, so it has no Abbe number.", "Sunlight (AM1.5G) offers 37.8 mA/cm² above the band gap of 1.24 eV, of which a film 500 nm thick on a mirror, with no reflection at its front, absorbs 33.7 by direct transitions. With only the radiative loss of a perfect absorber with that gap, a film's efficiency would be 29.4%. That is as uncertain as the absorption near the edge.", "The shift exceeds the gap that it corrects, so the strength of the absorption near the edge is uncertain. Where that absorption is strong, the index is uncertain too, even at long wavelengths. In a magnet one shift for all transitions is crude, and those within an ion's own shell, which colour many such crystals, are missing. With Pu, spin–orbit coupling could lower the edge by anything from almost nothing to about 1.2 eV, and no value from this spectrum is corrected for that. If p, d or f levels of Pu form a band edge, spin–orbit coupling mixes them, which can brighten a weak or forbidden transition, though not one that parity forbids, and can shrink the spread between polarisations. r²SCAN+rVV10 misplaces the f levels of Pu, so the transitions from or to them are unreliable.", "The remaining notes are on the crystal's structure and ground state.", "The ground state's moments on plutonium are the spins alone, without the orbital moments that spin–orbit coupling brings. The real moments on plutonium, and their order, may be quite different, or they may vanish.", "The magnetic order is undecided, since the states that were compared may fill their orbitals differently."]}, "run_times": {"this_property": ["HSE06 single point with band energies, 2 runs (12 atoms, 3×3×3 k-mesh, bands at 8 k-points, spin-polarised): 7.6 to 19 min each on 16 vCPUs (AMD EPYC).", "PBEsol+U single point, 3 runs (12 atoms, 8 k-points, spin-polarised): 29 s to 3.4 min each on 4 vCPUs (Intel Xeon), summing to 5.0 min.", "PBEsol+U search for the lowest filling of the orbitals (12 atoms, 8 k-points, spin-polarised, light settings): 6.7 min on 4 vCPUs (AMD EPYC).", "r²SCAN+rVV10 single point with independent-particle optics, 2 runs (12 atoms, 100 k-points, spin-polarised): 4.4 min (1 k-point for the optics, 44 empty bands) and 10 min (93 empty bands, k·p interpolation between the k-points) on 16 vCPUs (AMD EPYC).", "Together these used 12 vCPU-hours."]}}